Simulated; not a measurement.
{"material": "amorphous SiO₂/largely crystalline HfO₂ with an oxide layer of 50% Al and 50% Po", "family": "dipole layers between amorphous silica and largely crystalline hafnia", "design": {"dopant": "Al", "codopant": "Po", "share": 50}, "added_cations_1e14_per_cm2": {"Al": 3.63, "Po": 3.63}, "method": "Learned potentials made this structure. NEP89 quenched the two films, and PET-MAD relaxed them, and then, with every mass set to 25 u, melted the middle of the stack at 5000 K, held it at 3200 K for 4.5 ps, cooled it to 1400 K in 9 ps and then to 100 K, and relaxed it. r²SCAN at 500 eV (PAW, Γ point, dipole correction) then relaxed it for up to 12 steps, towards 0.12 eV/Å. Atoms tagged 0 stayed where the potentials put them, and those tagged 2 moved as one body. The undoped stacks' and crystalline oxides' values were calculated beforehand in the DFT code, with the same PAW files. A threshold shift is the vacuum step of a blank, which is the same stack with a layer of HfO₂, less this stack's.", "check_against_measurements": "This method missed its check: for six elements, differences between mean shifts were 0.32 V off, where 0.25 was allowed and predicting no change gives 0.44. That supports a large change's direction, and not its size. The other quantities are unchecked. Measured with Al alone, in other stacks: +40 mV for each 10¹⁴/cm² (Suarez-Segovia et al., IEEE Electron Device Letters), and +0.12 V for 0.56 nm of its oxide (Zheng et al., IEEE Transactions on Electron Devices, 2022). No measured shift was compared for Po.", "limits": "There is no silicon channel, gate metal or fixed charge, and the layer was put at the interface by hand. The potentials have no explicit long-range electrostatics. PET-MAD's energies favour large dipoles more than r²SCAN's do, so it probably exaggerates differences between layers. The slab's free faces can set its gap. The melt's height is fixed by an assumed volume for each oxide, which the added thickness mostly repeats.", "note": "This is one small glass. Its step scatters from glass to glass by 0.6 to 1.2 V, depending on the layer, so only the mean of many is a prediction. A state's shares are as the DFT code divides it among the atoms, and another division would give other shares.", "zero_of_the_shifts": "The blank only adds HfO₂ to HfO₂, which should shift nothing, yet its vacuum step lies 0.26 ± 0.05 V from that of the stack with no layer, for an unknown cause. So the zero of these shifts is unsure by about that much, and those from the blank were mostly more negative than the measured ones.", "threshold_shift_of_all_cells_V": {"mean": -0.625, "standard_error": 0.078, "cells": 123, "mean_from_the_stack_with_no_layer": -0.358}, "r2SCAN": {"vacuum_step_hafnia_less_silica_eV": -0.462, "slab_gap_eV": 2.519, "highest_filled_state_shares": {"Si": 0.0, "O": 0.96, "Hf": 0.04, "Po": 0.0, "Al": 0.0}, "lowest_empty_state_shares": {"Si": 0.02, "O": 0.45, "Hf": 0.02, "Po": 0.5, "Al": 0.0}, "threshold_shift_V": -1.065, "largest_force_left_eV_per_angstrom": 0.136, "dopants": {"Al": {"effective_coordination_number": 3.93, "oxygen_bond_angstrom": 1.758, "share_of_its_oxygens_on_Si": 0.53, "share_of_its_oxygens_on_Hf": 0.47}, "Po": {"effective_coordination_number": 3.57, "oxygen_bond_angstrom": 2.067, "share_of_its_oxygens_on_Si": 0.33, "share_of_its_oxygens_on_Hf": 0.6}}, "Si_O_Si_bridges": 39, "oxygens_on_one_Si": 18, "O_O_bonds": 0}, "structure_from_the_learned_potentials": {"cell_angstrom": [10.5, 10.5, 29.0], "elements": "Si Si O O Si O Si O Si Si O O O O O O Si O O Si O O Si O O O O O Si O O O O Si O O Si Si O O Si O Si Si O O Si Si O O O O O O Si O O O O O O O Si O O Si O Si Si O O Si O O O Hf Hf O Hf Hf O Hf Hf O O O O O O Hf O O O O O O O O O Hf Hf O O O Hf Hf O O O Hf O O O O Hf O Hf O O Hf Hf O Hf Hf Hf Hf O O O O O Hf O Hf O O O O O Hf O O O Hf O Po Al Al Po O O Po Po O O O O Al O O O Al O O O O", "tags": "1010111100011110001000011011000000011001111000111010100111000110000100011122122211121221221112212221211211121222212111221211212111222211212111221111111111111111111111", "positions_angstrom": [[9.95, 4.986, 10.811], [3.743, 7.962, 6.142], [1.125, 9.364, 15.253], [6.683, 7.696, 8.037], [7.24, 5.479, 11.658], [1.339, 7.941, 9.424], [7.093, 10.258, 11.672], [2.697, 5.611, 9.163], [7.82, 4.75, 7.195], [2.595, 2.684, 7.472], [5.491, 1.182, 6.308], [3.572, 0.203, 15.178], [3.889, 6.27, 12.08], [2.438, 2.309, 18.125], [6.33, 9.98, 10.268], [7.615, 5.301, 8.714], [2.109, 6.927, 8.452], [10.08, 1.79, 8.308], [2.06, 7.879, 13.089], [6.416, 6.373, 8.922], [4.412, 10.348, 8.27], [3.906, 3.559, 7.791], [4.159, 0.345, 6.734], [7.363, 8.88, 12.367], [7.978, 6.189, 12.929], [9.396, 4.462, 7.032], [6.015, 4.638, 12.278], [4.216, 0.961, 10.599], [6.806, 7.455, 6.425], [1.114, 6.364, 7.32], [6.284, 1.548, 8.805], [2.072, 2.208, 8.908], [2.573, 7.153, 5.29], [4.028, 4.717, 8.912], [5.128, 5.672, 8.259], [0.176, 3.769, 9.998], [10.211, 7.92, 9.5], [6.64, 1.864, 7.239], [7.368, 5.939, 6.17], [0.165, 5.261, 12.231], [2.046, 0.0, 15.867], [8.405, 4.511, 11.089], [10.01, 10.482, 11.362], [9.496, 8.738, 6.497], [3.752, 9.564, 5.842], [1.523, 3.654, 6.798], [3.939, 2.726, 17.659], [0.55, 2.264, 9.506], [4.32, 4.173, 10.417], [0.493, 5.216, 5.102], [6.528, 6.503, 10.552], [6.892, 3.44, 6.962], [7.027, 3.506, 14.95], [9.544, 8.254, 8.058], [1.056, 6.641, 5.728], [9.852, 6.419, 10.007], [9.792, 9.132, 10.474], [0.405, 1.158, 10.678], [3.296, 7.754, 7.706], [2.926, 1.389, 6.581], [8.011, 1.134, 6.842], [0.228, 10.09, 12.726], [4.431, 4.739, 11.944], [10.473, 7.84, 5.545], [5.292, 7.533, 5.81], [9.605, 1.288, 6.814], [10.063, 10.273, 6.432], [5.3, 0.45, 9.481], [0.107, 3.94, 6.094], [7.954, 8.522, 5.955], [10.096, 2.412, 5.706], [3.631, 7.59, 13.041], [4.588, 3.944, 18.438], [6.099, 9.225, 20.266], [1.881, 4.057, 22.081], [8.601, 0.556, 23.463], [5.368, 7.414, 16.316], [4.599, 7.562, 21.887], [3.354, 0.558, 23.472], [6.015, 2.307, 22.362], [10.448, 4.41, 17.953], [0.464, 2.984, 16.55], [1.664, 0.755, 19.212], [9.852, 4.06, 21.877], [0.5, 2.115, 20.239], [9.85, 0.559, 21.88], [4.65, 2.311, 23.839], [0.63, 9.51, 20.205], [4.6, 0.562, 21.884], [0.768, 5.808, 22.362], [4.224, 2.835, 16.003], [7.546, 4.098, 18.621], [8.676, 6.252, 19.772], [9.849, 7.559, 21.877], [1.88, 7.56, 22.082], [0.964, 6.39, 15.23], [9.898, 2.31, 23.837], [7.458, 9.309, 23.886], [7.458, 5.804, 23.891], [10.409, 7.584, 19.718], [6.015, 9.308, 22.364], [6.098, 5.697, 20.276], [8.742, 5.966, 15.769], [2.207, 2.308, 23.898], [10.087, 5.611, 14.094], [9.219, 0.229, 19.722], [1.884, 7.438, 18.869], [2.208, 9.309, 23.897], [5.742, 5.338, 16.226], [3.352, 7.558, 23.474], [7.13, 0.558, 22.071], [4.6, 4.065, 21.887], [1.88, 0.558, 22.084], [7.268, 7.177, 17.524], [0.767, 2.308, 22.366], [8.706, 8.79, 19.408], [7.573, 4.546, 16.641], [5.004, 9.303, 16.977], [9.899, 9.304, 23.837], [8.604, 7.554, 23.464], [9.543, 4.489, 19.742], [7.457, 2.306, 23.886], [5.533, 0.581, 19.678], [3.47, 8.552, 18.424], [0.766, 9.307, 22.366], [1.517, 6.222, 17.122], [7.13, 4.058, 22.072], [3.536, 10.243, 19.571], [10.32, 3.801, 14.855], [7.048, 7.996, 15.091], [7.127, 7.556, 22.079], [3.352, 4.058, 23.473], [9.899, 5.805, 23.834], [8.603, 4.055, 23.462], [9.605, 7.863, 14.04], [1.286, 1.419, 15.716], [4.65, 5.809, 23.849], [4.875, 1.348, 17.802], [2.207, 5.809, 23.893], [6.873, 7.438, 19.579], [10.398, 0.668, 18.203], [0.562, 5.695, 20.266], [4.652, 9.31, 23.843], [6.013, 5.806, 22.37], [6.106, 0.716, 12.643], [4.072, 0.453, 12.578], [5.94, 4.087, 19.556], [0.684, 8.735, 13.724], [8.041, 1.814, 14.853], [3.741, 3.776, 13.098], [6.582, 0.68, 15.587], [3.846, 4.631, 15.128], [8.8, 8.008, 16.426], [7.464, 0.727, 19.091], [5.084, 7.38, 18.541], [4.475, 7.298, 14.403], [8.802, 2.613, 16.596], [7.864, 7.81, 13.542], [10.26, 7.191, 17.676], [8.489, 0.594, 11.56], [2.293, 10.065, 17.423], [4.997, 0.39, 16.261], [2.144, 4.347, 16.466], [3.295, 7.068, 16.74], [4.314, 8.961, 12.328], [5.857, 2.452, 20.285]]}, "structure_after_r2SCAN": {"cell_angstrom": [10.5, 10.5, 29.0], "elements": "Si Si O O Si O Si O Si Si O O O O O O Si O O Si O O Si O O O O O Si O O O O Si O O Si Si O O Si O Si Si O O Si Si O O O O O O Si O O O O O O O Si O O Si O Si Si O O Si O O O Hf Hf O Hf Hf O Hf Hf O O O O O O Hf O O O O O O O O O Hf Hf O O O Hf Hf O O O Hf O O O O Hf O Hf O O Hf Hf O Hf Hf Hf Hf O O O O O Hf O Hf O O O O O Hf O O O Hf O Po Al Al Po O O Po Po O O O O Al O O O Al O O O O", "tags": "1010111100011110001000011011000000011001111000111010100111000110000100011122122211121221221112212221211211121222212111221211212111222211212111221111111111111111111111", "positions_angstrom": [[9.938, 4.984, 10.794], [3.743, 7.962, 6.142], [1.256, 9.352, 15.164], [6.683, 7.696, 8.037], [7.24, 5.474, 11.646], [1.336, 7.939, 9.422], [7.086, 10.251, 11.668], [2.697, 5.611, 9.162], [7.82, 4.75, 7.195], [2.595, 2.684, 7.472], [5.491, 1.182, 6.308], [3.657, 0.237, 15.068], [3.896, 6.288, 12.005], [2.559, 2.348, 18.058], [6.306, 9.979, 10.273], [7.615, 5.301, 8.714], [2.109, 6.927, 8.452], [10.08, 1.79, 8.308], [2.003, 7.833, 12.974], [6.416, 6.373, 8.922], [4.412, 10.348, 8.27], [3.906, 3.559, 7.791], [4.159, 0.345, 6.734], [7.421, 8.874, 12.336], [8.0, 6.183, 12.895], [9.396, 4.462, 7.032], [6.009, 4.649, 12.274], [4.22, 1.008, 10.581], [6.806, 7.455, 6.425], [1.114, 6.364, 7.32], [6.284, 1.548, 8.805], [2.072, 2.208, 8.908], [2.573, 7.153, 5.29], [4.028, 4.717, 8.912], [5.128, 5.672, 8.259], [0.167, 3.785, 9.958], [10.208, 7.933, 9.502], [6.64, 1.864, 7.239], [7.368, 5.939, 6.17], [0.165, 5.204, 12.213], [2.126, 0.04, 15.757], [8.392, 4.499, 11.058], [9.989, 10.505, 11.355], [9.496, 8.738, 6.497], [3.752, 9.564, 5.842], [1.523, 3.654, 6.798], [4.034, 2.766, 17.516], [0.549, 2.274, 9.502], [4.333, 4.159, 10.401], [0.493, 5.216, 5.102], [6.532, 6.506, 10.548], [6.892, 3.44, 6.962], [7.079, 3.553, 14.824], [9.544, 8.254, 8.058], [1.056, 6.641, 5.728], [9.834, 6.444, 10.035], [9.793, 9.168, 10.445], [0.393, 1.188, 10.693], [3.296, 7.754, 7.706], [2.926, 1.389, 6.581], [8.011, 1.134, 6.842], [0.179, 10.09, 12.725], [4.429, 4.75, 11.917], [10.473, 7.84, 5.545], [5.292, 7.533, 5.81], [9.605, 1.288, 6.814], [10.063, 10.273, 6.432], [5.293, 0.461, 9.479], [0.107, 3.94, 6.094], [7.954, 8.522, 5.955], [10.096, 2.412, 5.706], [3.585, 7.606, 12.946], [4.692, 4.012, 18.25], [6.192, 9.314, 20.11], [1.904, 4.152, 21.936], [8.624, 0.65, 23.318], [5.37, 7.43, 16.195], [4.622, 7.656, 21.742], [3.377, 0.653, 23.327], [6.038, 2.402, 22.217], [10.53, 4.432, 17.898], [0.46, 2.867, 16.611], [1.782, 0.816, 19.128], [9.874, 4.155, 21.731], [0.525, 2.146, 20.103], [9.873, 0.653, 21.735], [4.673, 2.406, 23.694], [0.656, 9.637, 20.016], [4.623, 0.656, 21.739], [0.79, 5.903, 22.217], [4.264, 2.866, 15.867], [7.582, 4.192, 18.536], [8.71, 6.384, 19.646], [9.872, 7.654, 21.732], [1.903, 7.654, 21.937], [1.044, 6.3, 15.169], [9.921, 2.405, 23.691], [7.481, 9.404, 23.741], [7.48, 5.898, 23.746], [10.438, 7.692, 19.567], [6.038, 9.403, 22.219], [6.128, 5.783, 20.137], [8.763, 5.935, 15.694], [2.23, 2.403, 23.753], [10.132, 5.523, 14.101], [9.334, 0.402, 19.516], [1.902, 7.525, 18.751], [2.231, 9.403, 23.752], [5.708, 5.364, 16.029], [3.375, 7.653, 23.329], [7.152, 0.652, 21.926], [4.623, 4.16, 21.742], [1.903, 0.653, 21.939], [7.285, 7.066, 17.414], [0.79, 2.402, 22.221], [8.795, 8.926, 19.044], [7.521, 4.602, 16.553], [5.029, 9.326, 16.845], [9.922, 9.399, 23.692], [8.626, 7.649, 23.318], [9.548, 4.599, 19.64], [7.479, 2.4, 23.74], [5.618, 0.662, 19.555], [3.506, 8.595, 18.315], [0.789, 9.402, 22.22], [1.547, 6.164, 17.089], [7.153, 4.153, 21.927], [3.614, 10.284, 19.456], [10.318, 3.723, 14.864], [7.062, 8.008, 15.027], [7.149, 7.65, 21.934], [3.375, 4.152, 23.328], [9.922, 5.9, 23.688], [8.626, 4.15, 23.316], [9.636, 7.845, 14.061], [1.378, 1.454, 15.568], [4.672, 5.903, 23.703], [4.962, 1.386, 17.669], [2.23, 5.903, 23.748], [6.901, 7.509, 19.45], [10.511, 0.977, 17.977], [0.58, 5.8, 20.122], [4.674, 9.405, 23.698], [6.036, 5.9, 22.225], [6.08, 0.665, 12.652], [4.066, 0.474, 12.535], [5.966, 4.171, 19.453], [0.688, 8.719, 13.679], [8.12, 1.893, 14.808], [3.713, 3.82, 13.065], [6.689, 0.709, 15.499], [3.794, 4.673, 15.065], [8.801, 7.967, 16.387], [7.558, 0.879, 18.989], [5.122, 7.439, 18.421], [4.414, 7.338, 14.317], [8.768, 2.635, 16.582], [7.916, 7.797, 13.512], [10.306, 7.181, 17.538], [8.465, 0.617, 11.549], [2.342, 10.133, 17.331], [5.093, 0.412, 16.14], [2.177, 4.3, 16.415], [3.33, 6.994, 16.67], [4.213, 9.001, 12.236], [5.867, 2.539, 20.143]]}, "run_times": ["melt and quench of 2 cells with the learned potential PET-MAD, 64 runs (166 atoms): 2,505 to 5,119 s each on 4 vCPUs (AMD EPYC, Intel Xeon).", "r²SCAN relaxation, 127 runs (166 atoms): 404 to 3,787 s each on 16 vCPUs (AMD EPYC, Intel Xeon).", "HSE06 single point, 4 runs (166 atoms): 652 to 1,815 s each on 16 vCPUs (AMD EPYC, Intel Xeon)."]}